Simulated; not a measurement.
{"formula": "Ba2CaGa2P4", "space_group": "C2/m", "property": "effective masses", "method": {"name": "r²SCAN+rVV10 without spin–orbit coupling or phonons, as the bare bands' conductivity masses, averaged over each edge's carriers at 300 K", "program": "The DFT code and BoltzTraP2 26.3.1"}, "notes": ["A carrier's mass is the harmonic mean over directions.", "The distance to the next band is the least at one k-point, among the states within 0.1 eV of the edge.", "Coordinates of k are in the reciprocal axes of the conventional cell."], "caution": "Some of these results are doubtful; see the notes after them.", "values": {"electron_mass_mₑ": 0.33, "electron_masses_by_direction_mₑ": {"along b": 0.14, "at 8° from c": 0.83, "at 8° from the normal to the bc plane": 1.7}, "electron_density_of_states_mass_mₑ": 0.54, "effective_density_of_conduction_states_at_300_K_per_cm3": 1e+19, "conduction_bottom_at": "zone-boundary point k = (1, 0, 0)", "distance_to_the_next_conduction_band_eV": 0.82, "hole_mass_mₑ": 0.72, "hole_masses_by_direction_mₑ": {"at 8° from c": 0.51, "along b": 0.53, "at 8° from the normal to the bc plane": 3.1}, "hole_density_of_states_mass_mₑ": 2.5, "effective_density_of_valence_states_at_300_K_per_cm3": 1e+20, "valence_top_at": "near k = (0.92, 0.12, 0)", "distance_to_the_next_valence_band_eV": 0.08}, "structure": {"cell": {"a": 15.546, "b": 4.024, "c": 7.554, "beta": 109.68}, "sites": [["Ba", "4i", 0.1253, 0, 0.549], ["Ca", "2a", 0, 0, 0], ["Ga", "4i", 0.3331, 0, 0.0229], ["P", "4i", 0.2109, 0, 0.1758], ["P", "4i", 0.4757, 0, 0.2511]], "relaxed_in": "r²SCAN+rVV10", "starting_structure": "a calculated one from the Alexandria database"}, "ground_state": {"method": "r²SCAN+rVV10", "program": "dft", "energy_above_hull_meV_per_atom": 0, "magnetic_order": "none"}, "notes_on_the_results": {"notes": ["The gap of these bands, 0.47 eV, is well under HSE06's with spin–orbit coupling, 0.85, so a light band's mass is probably too light.", "The remaining notes are on the crystal's structure and ground state.", "In r²SCAN+rVV10, a gap as narrow as this crystal's is often half the real one, or less."], "on_the_method": {"known_error": "These bands' gap is far from HSE06's, which our tests don't cover, and a light band's mass can then be off by a factor of two or more."}}, "run_times": {"this_property": ["r²SCAN+rVV10 single point with band energies, 5 runs (9 atoms, 108 k-points): from 7 s (bands at 72 k-points) to 10 s (bands at 320 k-points) on 16 vCPUs (AMD EPYC), summing to 45 s.", "r²SCAN+rVV10 single point with band energies (9 atoms, 108 k-points, bands at 1 k-point): 11 s on 4 vCPUs (AMD EPYC).", "BoltzTraP2, band interpolation and Boltzmann transport (9 atoms, 3 bands, 578 irreducible k-points): 5 s on 4 vCPUs (Intel Xeon).", "Together these used 13 vCPU-minutes."]}}